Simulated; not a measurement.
{"formula": "Cd4SiS6", "space_group": "Cc", "property": "orbital make-up of the electronic states", "method": {"name": "r²SCAN, with Löwdin's projections of the states", "program": "our DFT code", "known_error": "In our tests on 61 crystals, our DFT code and VASP agreed within 0.05 eV on a centre and 1 point on a share nine times in ten, but another choice of orbitals often changes a share by 10 to 60% of itself, and typically moves a centre by 0.1 eV, or by 0.3 for an early metal's d and 0.7 for a metal's p."}, "notes": ["Our DFT code projects the states on free atoms' orbitals, made orthogonal by Löwdin's method, and our own script averages over energy, so counts and shares are approximate.", "A shell's centre is the mean energy of the middle 80% of its filled states, over all its element's atoms, and its marks are the means around their 10% and 90% points. Its count includes its share of the bonds, so a formally empty shell has one too.", "In our tests against measurement (in arXiv:1505.05245 and arXiv:2007.11150), r²SCAN put the d states of Zn and Cd 1.6 to 3.2 eV too high.", "Energies are from the valence-band top, and states are counted down to −17 eV. A shell may have gaps between its marks, so its centre is a mean and needn't be a level. Weight in a distant band can pull a mark far out, and the centre too.", "The shares of the highest filled and the lowest empty state are means over any states that are degenerate with them. Those within 0.3 eV can differ, since a flatter band nearby can outweigh that state.", "The remaining notes are on the crystal's structure and ground state.", "The gap in r²SCAN is typically 20 to 30% too narrow, by our tests."], "caution": "Some of these results are doubtful; see the notes after them.", "values": {"filled_shells": {"Cd 4d": {"electrons_per_atom": 10.0, "centre_eV": -7.53, "lower_mark_eV": -7.8, "upper_mark_eV": -7.0}, "Si 3p": {"electrons_per_atom": 2.2, "centre_eV": null, "lower_mark_eV": null, "upper_mark_eV": -2.6}, "S 3p": {"electrons_per_atom": 5.0, "centre_eV": -2.01, "lower_mark_eV": -5.1, "upper_mark_eV": -0.5}}, "shares_within_0.3_eV_of_the_valence_band_top_percent": {"S 3p": 94, "Cd 4d": 3, "the rest": 2}, "shares_within_0.3_eV_of_the_conduction_band_bottom_percent": {"S 3p": 13, "the rest": 86}, "shares_of_the_highest_filled_state_percent": {"S 3p": 96, "Cd 4d": 2, "the rest": 2}, "shares_of_the_lowest_empty_state_percent": {"S 3p": 8, "the rest": 92}}, "structure": {"cell": {"a": 12.432, "b": 7.097, "c": 12.457, "beta": 110.54}, "sites": [["Cd", "4a", 0, 0.0774, 0], ["Cd", "4a", 0.1319, 0.3023, 0.3446], ["Cd", "4a", 0.3167, 0.3879, 0.6926], ["Cd", "4a", 0.3441, 0.1056, 0.0043], ["Si", "4a", 0.0674, 0.23, 0.7549], ["S", "4a", 0.1116, 0.4719, 0.6768], ["S", "4a", 0.1373, 0.0131, 0.2068], ["S", "4a", 0.1405, 0.2703, 0.9354], ["S", "4a", 0.3222, 0.2485, 0.507], ["S", "4a", 0.3863, 0.2617, 0.2031], ["S", "4a", 0.4485, 0.2707, 0.8862]], "relaxed_in": "r²SCAN", "starting_structure": "a measured one from the Crystallography Open Database"}, "ground_state": {"method": "r²SCAN", "program": "our DFT code", "energy_above_hull_meV_per_atom": 0, "magnetic_order": "none"}, "notes_on_the_results": {"notes": ["Part of Si 3p lies far down, among the s bands, which pull its lower mark down to −12.3 eV, and can pull its centre too, which comes out at −6.74 eV, so neither is given as a value.", "The rest of the states lies in shells that aren't named, such as most elements' outer s, or in no orbital, as between the atoms. At the conduction-band bottom it is so large that the named shells are a poor description. Most metals' empty p shells aren't projected on, so their neighbours' counts and shares take in part of that weight."]}, "run_times": {"this_property": ["Our DFT code, r²SCAN single point with density of states (22 atoms, 5×5×5 k-mesh, 10×10×10 k-mesh for the density of states): 3.7 min on 16 vCPUs (AMD EPYC)."]}}